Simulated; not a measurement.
{"formula": "BaAu2In", "space_group": "Pnma", "property": "optical response and colour of a metal", "method": {"name": "r²SCAN", "program": "dft", "known_error": "In our tests on 21 metals, its reflectance near 633 nm missed the measured one by 4 percentage points in the median, but by 19 to 28 in copper, TiN and AuAl₂, and in an earlier test by 38 in VN."}, "notes": ["The spectrum is that of independent particles, without local fields or spin–orbit coupling. The free electrons' damping isn't calculated, but taken as 0.1 eV. The transitions between bands are smeared by 0.1 eV, and their lifetimes, which would smooth peaks and dips, are left out.", "A reflectance is a flat surface's at normal incidence, and the colour is that of its mirror reflection in daylight. They and ε are means over polarisations. The film is free-standing and has that mean ε, and the sunlight is AM1.5G. The sphere is far smaller than the wavelength, and a value for a range is a mean over photon energy. The dip is the lowest clear local minimum from 390 to 750 nm, and its place is only rough.", "r²SCAN puts the filled d bands of Au too high, so any transitions from them begin too low, in a true metal by some tenths of an eV.", "The lowest plasmon is taken as the first energy at which ε₁ rises through zero with an ε₂ under 2, or under 5 if that zero is sharp. The strongest peak of energy loss can lie far higher. Over 8 eV ε₁ often grazes zero, so the plasmon can be many eV wide, and another zero could have counted. Its energy hasn't been tested against measurement."], "values": {"unscreened_plasma_energy_of_free_electrons_eV": 2.83, "least_unscreened_plasma_energy_over_polarisations_eV": 2.04, "polarisation_of_plasmon_and_onset": "along b", "lowest_plasmon_eV": 9.2, "interband_onset_eV": null, "reflectance_percent": {"450 nm": 45, "550 nm": 51, "633 nm": 56, "650 nm": 56}, "permittivity_at_633_nm": {"ε1": -4.5, "ε2": 14}, "dip_in_reflectance": {"wavelength_nm": 460, "reflectance_percent": 45}, "interband_ε2": {"0.5 eV": 58, "0.75 eV": 60, "1 eV": 45, "1.25 eV": 25, "1.5 eV": 19, "2 eV": 14, "3 eV": 11, "5 eV": 5.3}, "plasmonic_quality_−ε1/ε2_at_633_nm": 0.32, "colour_CIELAB": {"L*": 77, "a*": 2, "b*": 6, "C*": 7}, "sunlight_absorbed_by_an_opaque_piece_percent": 41, "daylight_through_a_10_nm_film_percent": 35, "width_of_hyperbolic_range_eV": 0.0, "absorption_of_a_small_sphere_in_water_um2_per_um3": {"400 to 700 nm": 22, "700 to 1350 nm": 6.0}, "mean_interband_ε2_from_800_to_2500_nm": 41}, "structure": {"cell": {"a": 8.209, "b": 7.256, "c": 7.217}, "sites": [["Ba", "4c", 0.0099, 0.25, 0.1678], ["Au", "8d", 0.1802, 0.0558, 0.566], ["In", "4c", 0.3614, 0.25, 0.8394]], "relaxed_in": "r²SCAN", "starting_structure": "a calculated one from the Alexandria database"}, "ground_state": {"method": "r²SCAN", "program": "dft", "energy_above_hull_meV_per_atom": 42, "magnetic_order": "none"}, "notes_on_the_results": {"notes": ["The free electrons' plasma energy is 2.83 eV (2.0 along a, 3.6 along b and 2.6 along c). The plasmon is given for light polarised along b, where the crystal conducts best. That polarisation's ε₁ first rises through zero at 0.67 eV, but with an ε₂ of 67 that is too damped to count as a plasmon. The lowest zero that is sharp, or has little loss, is the plasmon at 9.20 eV.", "For light polarised along b, the ε₂ of the transitions between bands is already over 1 at 0.3 eV, the lowest energy that is looked at, so no onset is given. A clear window, in which it stays under 1 just above the plasmon, is looked for only where the plasmon lies under 5 eV.", "At 633 nm, by axis, ε is −1.0 + 17i along a, −11 + 14i along b and −1.7 + 12i along c. Depending on the polarisation, it reflects 52% along a, 67% along b and 49% along c, a contrast of 18 points.", "The absorption of a small sphere of it in water has no strong, clear peak between 0.5 and 5 eV, but rises to 84 μm² per μm³ by 5 eV. The sphere's plasmon needs ε₁ near −3.5 and a small ε₂.", "From 0.93 eV to 1.77 eV, ε₁ is negative for one polarisation and positive for another, and that is the widest of several such stretches. But to count as hyperbolic it has to be larger in size than ε₂ in both, and no such range is 0.05 eV wide. Within that stretch it comes nearest at 1.28 eV, where ε is 4.1 + 23i along a, −23 + 30i along b and −17 + 19i along c."]}, "run_times": {"this_property": ["r²SCAN single point with independent-particle optics (16 atoms, 150 k-points, 75-point k-mesh for the optics, 262 bands, k·p interpolation between the k-points): 68 s on 16 vCPUs (AMD EPYC)."]}}